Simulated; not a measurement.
{"formula": "C12H8MoN2O4Zn", "space_group": "P2_1/m", "property": "spin–orbit splittings at the band edges", "method": {"name": "r²SCAN with spin–orbit coupling", "program": "dft", "known_error": "In our tests on 11 semiconductors with no atom heavier than tellurium, r²SCAN's split-off energies were typically 5% under the measured ones (in Carrier and Wei, arXiv:cond-mat/0403409), while its gaps are usually too narrow, and its spin splittings have had only one test against measurement (Sakano et al., arXiv:1205.3005)."}, "notes": ["The bands, and so the gap, were made self-consistent with spin–orbit coupling, with no atom moved.", "The crystal has an inversion, which with time reversal keeps every level twofold, so no band's spins are split.", "Coordinates of k are in the reciprocal axes of the conventional cell.", "The remaining notes are on the crystal's structure and ground state.", "The gap in r²SCAN+rVV10 is typically 20 to 30% too narrow, by our tests."], "structure": {"cell": {"a": 8.681, "b": 6.336, "c": 10.572, "beta": 100.53}, "sites": [["N", "2e", 0.0669, 0.25, 0.3811], ["N", "2e", 0.1422, 0.25, 0.1461], ["H", "2e", 0.1325, 0.25, 0.5777], ["H", "2e", 0.1169, 0.25, 0.8273], ["H", "2e", 0.3079, 0.25, 0.0292], ["H", "2e", 0.5497, 0.25, 0.1894], ["H", "2e", 0.6183, 0.25, 0.9729], ["H", "2e", 0.6356, 0.25, 0.4299], ["H", "2e", 0.8272, 0.25, 0.8361], ["H", "2e", 0.8562, 0.25, 0.6173], ["Zn", "2e", 0.2896, 0.25, 0.3306], ["Mo", "2e", 0.4952, 0.25, 0.6768], ["C", "2e", 0.0331, 0.25, 0.4985], ["C", "2e", 0.0733, 0.25, 0.917], ["C", "2e", 0.1835, 0.25, 0.0318], ["C", "2e", 0.671, 0.25, 0.1774], ["C", "2e", 0.7093, 0.25, 0.0584], ["C", "2e", 0.7565, 0.25, 0.4161], ["C", "2e", 0.7893, 0.25, 0.2906], ["C", "2e", 0.8692, 0.25, 0.0431], ["C", "2e", 0.8787, 0.25, 0.5197], ["C", "2e", 0.9163, 0.25, 0.9226], ["C", "2e", 0.9485, 0.25, 0.2784], ["C", "2e", 0.9888, 0.25, 0.1529], ["O", "2e", 0.3568, 0.25, 0.775], ["O", "2e", 0.3972, 0.25, 0.5148], ["O", "4f", 0.3847, 0.5201, 0.2908]], "relaxed_in": "r²SCAN+rVV10", "starting_structure": "a measured one from the Crystallography Open Database"}, "values": {"r²SCAN_gap_without_the_coupling_eV": 2.83, "r²SCAN_gap_with_the_coupling_eV": 2.83, "valence_top_at": "zone-boundary point k = (0.5, 0, 0)", "conduction_bottom_at": "near k = (0.05, 0.01, −0.49)", "valence_spin_splitting_meV": 0, "valence_spin_splitting_coefficient_α_eV_Å": 0, "conduction_spin_splitting_meV": 0, "conduction_spin_splitting_coefficient_α_eV_Å": 0}, "ground_state": {"method": "r²SCAN+rVV10", "program": "dft", "energy_above_hull_meV_per_atom": 165, "magnetic_order": "none"}, "notes_on_the_results": {"notes": ["Without the coupling, neither edge is a threefold level that lies clear of the other bands, so no split-off energy is given."]}, "run_times": {"this_property": ["r²SCAN single point, 2 runs (56 atoms): 8 s (18 k-points) and 19 s (72 k-points) on 16 vCPUs (AMD EPYC).", "r²SCAN single point with band energies, 2 runs (56 atoms, 18 k-points): 16 s (bands at 25 k-points) and 28 s (bands at 57 k-points) on 16 vCPUs (AMD EPYC).", "r²SCAN+SOC single point with band energies (56 atoms, 18 k-points, with a search for the band edges over many further k-points): 35 s on 16 vCPUs (AMD EPYC).", "Together these used 28 vCPU-minutes."]}}